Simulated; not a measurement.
{"material": "GaN with Mg on 4.17% of the cation sites and Si on 4.17% of the cation sites, stress-free", "series": ["Wurtzites with 2 Mg on cation sites and 2 Si on cation sites, in a cell of 48 formula units, stress-free: the host changes", "GaN with 2 Mg on cation sites and 2 X on cation sites, in a cell of 48 formula units, stress-free: the element X changes", "GaN with 2 X on cation sites and 2 Si on cation sites, in a cell of 48 formula units, stress-free: the element X changes", "GaN with n Mg on cation sites and n Si on cation sites, in a cell of 48 formula units, stress-free: the number n changes"], "method": "Plane-wave PAW DFT in our DFT code, with static nuclei, in a neutral periodic cell of 48 formula units, Ga44Mg2Si2N48. Structures were searched with the learned potential PET-MAD, which also proposed the steps, and relaxed on r²SCAN+rVV10's forces at the k-point (¼, ¼, ¼). Values in r²SCAN, PBEsol and LDA are each relaxed again in that functional, on its own lattice, and HSE06's are single points on the r²SCAN+rVV10 structures. Energies, gaps and charges are taken on four k-points that include Γ, after a search for lower electronic states, which also tries spin in the main method, and in the others if the gap is narrow. A gap is between the last filled and the first empty level there, a defect's included. The smooth cutoff is centred at 570 eV, or 510 eV in HSE06. The cell's size and c/a are free, and it keeps its hexagonal shape. The cations are in one fixed quasi-random arrangement. Coordinations are Hoppe's effective ones, with their weighted bond lengths. The dopants' and vacancies' sites aren't searched again in the reversed state, so it can differ in energy. Uniform reversal is a climbing elastic band on which the columns of atoms along c are held in step. The atoms are otherwise free. A barrier is its top over the starting state. That top wasn't tested for a second unstable direction, so a lower way may lie beside it. The polarisation is half the charge that a reversal moves along c, by Berry phases. Those phases, and the images' and the reversed state's energies, are at (¼, ¼, ¼). The steepest slope is the field along c at which the band's own path would run downhill throughout. Nothing is relaxed in a field, so it only estimates the intrinsic coercive field. Real films switch by nuclei and moving walls, at lower fields. The free path holds no atoms, and its barrier depends on the cell's size. It was searched with PET-MAD, on which its way between the saddles rests. The other methods have only the saddle that is highest in the main one.", "known_errors": ["The checks against measurements give mean differences, for r²SCAN+rVV10 unless another method is named. Our marks were set beforehand. A value's is in brackets, and changes between compositions or stresses have to be within 50% of their size, with 80% going the right way.", "The polarisation, against the remanent one of AlScN, AlBN, AlYN, AlGdN, GaScN and ZnMgO films: 7% off on 15 values (mark 10%); the changes are 37% off; 6 of 6 go the right way. This met our marks.", "The steepest slope of a uniform reversal's energy against its polarisation, in stress-free cells, against alloy films' coercive fields: 4.0 times as large on 9 values (mark 50%). This missed our marks. In clamped AlScN it's 6 times. Films switch by nuclei and moving walls.", "That slope's relative changes, against those of coercive fields: the changes are 39% off; 12 of 14 go the right way. This met our marks.", "Barriers have no measured values. Other dopants weren't checked, nor the effects of vacancies.", "VASP's r²SCAN+rVV10 differs by 1% on 6 barriers (of 228 meV per formula unit on average).", "In undoped crystals, on 24 barriers (of 409 meV per formula unit on average), the differences from the RPA are 3% for r²SCAN+rVV10, 4% for r²SCAN, 8% for PBEsol, 4% for LDA and 2% for HSE06.", "The free path is searched twice, the second time harder, and the lower sound one is kept. ", "Our DFT code warns that the Berry phases' mesh is coarse, but 2×2×4 k-points changed 7 polarisations by 0.2% at most.", "Another quasi-random arrangement of the dopants changed 12 uniform barriers by 4% on average, and 19 meV per formula unit at most."], "starting_state": {"r²SCAN+rVV10": {"a_A": 3.173, "c_A": 5.165, "c_over_a": 1.628, "mean_u": 0.3769, "least_and_most_buckling_of_a_column_A": [0.56, 0.74], "volume_per_cation_site_A3": 22.51, "by_element": {"Ga": {"coordination": 4.0, "bond_A": 1.943, "bader_charge_e": 1.67}, "Mg": {"coordination": 4.0, "bond_A": 2.034, "bader_charge_e": 1.7}, "Si": {"coordination": 4.0, "bond_A": 1.776, "bader_charge_e": 3.14}, "N": {"coordination": 3.9, "bond_A": 1.934, "bader_charge_e": -1.73}}}, "gap_eV": {"r²SCAN+rVV10": 2.4, "HSE06": 3.3}}, "uniform_reversal": {"by the layered hexagonal structure": {"motion": "Each buckled layer flattens, and buckles the other way.", "barrier_meV_per_formula_unit": {"r²SCAN+rVV10": 475.2, "r²SCAN": 481.7, "PBEsol": 450.0, "LDA": 466.7, "HSE06": 476.5}, "polarisation_uC_per_cm2": {"r²SCAN+rVV10": 134.5, "r²SCAN": 133.9, "PBEsol": 134.1, "LDA": 136.9}, "steepest_slope_as_a_field_there_and_back_MV_per_cm": {"r²SCAN+rVV10": [42.2, 42.7], "r²SCAN": [41.0, 41.9], "PBEsol": [40.4, 40.9], "LDA": [42.3, 42.7]}, "reversed_state's_energy_meV_per_formula_unit": {"r²SCAN+rVV10": 0.4, "r²SCAN": 0.5, "PBEsol": 0.5, "LDA": 0.5}, "r²SCAN+rVV10": {"anions'_mean_travel_against_the_cations_A": 1.272, "effective_charge_of_an_anion_over_that_travel_e": -2.97, "images": {"charge_switched_uC_per_cm2": [0.0, 6.7, 17.6, 35.4, 61.7, 95.4, 134.0, 173.5, 208.0, 234.3, 251.8, 262.4, 269.0], "energy_meV_per_formula_unit": [0.0, 24.8, 89.4, 187.1, 312.3, 427.9, 475.9, 426.5, 309.2, 185.3, 88.9, 24.9, 0.4], "largest_force_left_eV_per_A": 0.07}}, "top": {"r²SCAN+rVV10": {"a_A": 3.302, "c_A": 4.657, "c_over_a": 1.41, "mean_u": 0.4999, "least_and_most_buckling_of_a_column_A": [0.0, 0.0], "volume_per_cation_site_A3": 21.99, "by_element": {"Ga": {"coordination": 3.6, "bond_A": 1.941, "bader_charge_e": 1.71}, "Mg": {"coordination": 4.1, "bond_A": 2.057, "bader_charge_e": 1.71}, "Si": {"coordination": 4.1, "bond_A": 1.826, "bader_charge_e": 3.12}, "N": {"coordination": 3.6, "bond_A": 1.936, "bader_charge_e": -1.76}}}, "gap_eV": {"r²SCAN+rVV10": 1.93, "HSE06": 2.77}}}}, "lowest_free_path_found": {"search": "PET-MAD relaxed 10 paths, towards 1 reversed state. The one that was kept, by its r²SCAN+rVV10 top, began as the route by the layered hexagonal structure, taken by single columns. It has 21 high summits in PET-MAD, of which r²SCAN+rVV10 refined 1.", "barrier_meV_per_formula_unit": {"r²SCAN+rVV10": 119.2, "r²SCAN": 113.2, "PBEsol": 112.0, "LDA": 119.7, "HSE06": 109.9}, "r²SCAN+rVV10": {"barrier_eV_per_cell": 5.72, "barrier_over_the_lowest_uniform_one": 0.25, "columns_at_the_top": {"under a fifth of the way": 9, "on their way": 1, "over four fifths of the way": 14}}, "top": {"r²SCAN+rVV10": {"a_A": 3.187, "c_A": 5.243, "c_over_a": 1.645, "mean_u": 0.5242, "least_and_most_buckling_of_a_column_A": [-0.77, 0.67], "volume_per_cation_site_A3": 23.06, "by_element": {"Ga": {"coordination": 3.9, "bond_A": 1.94, "bader_charge_e": 1.67}, "Mg": {"coordination": 3.9, "bond_A": 2.023, "bader_charge_e": 1.7}, "Si": {"coordination": 4.0, "bond_A": 1.777, "bader_charge_e": 3.15}, "N": {"coordination": 3.9, "bond_A": 1.931, "bader_charge_e": -1.73}}}, "gap_eV": {"r²SCAN+rVV10": 2.14, "HSE06": 3.03}}}, "changes": {"from": "GaN, stress-free", "the barrier to uniform reversal by the layered hexagonal structure, in meV per formula unit": {"r²SCAN+rVV10": -15.0, "r²SCAN": -13.7, "PBEsol": -18.1, "LDA": -20.3, "HSE06": -13.2, "methods_agree_on_the_sign": "yes"}, "the barrier on the lowest free path found, in meV per formula unit": {"r²SCAN+rVV10": -7.0, "r²SCAN": -6.8, "PBEsol": -6.5, "LDA": -6.9, "HSE06": -6.5, "methods_agree_on_the_sign": "yes"}, "the polarisation that reverses by the layered hexagonal structure, in μC/cm²": {"r²SCAN+rVV10": 0.3, "r²SCAN": 0.4, "PBEsol": 0.4, "LDA": 0.3, "methods_agree_on_the_sign": "too close to tell"}}, "r²SCAN+rVV10_structure_at_the_top_by_the_layered_hexagonal_structure": {"cell_A": [[9.907, 0.0, 0.0], [0.0, 11.439, 0.0], [0.0, 0.0, 9.314]], "fractional_positions": {"Ga": "0.0022 0.9997 0.9718; 0.1695 0.2483 0.9710; 0.9995 0.1675 0.2185; 0.1690 0.4170 0.2180; 0.9994 0.0000 0.4667; 0.1681 0.2542 0.4672; 0.0002 0.1675 0.7199; 0.1652 0.4165 0.7200; 0.9997 0.4998 0.9718; 0.1661 0.7520 0.9715; 0.9984 0.6656 0.2191; 0.1681 0.9171 0.2296; 0.0003 0.4993 0.4667; 0.1652 0.7463 0.4671; 0.0004 0.6657 0.7194; 0.1663 0.9171 0.7089; 0.3336 0.9995 0.9712; 0.4981 0.2493 0.9582; 0.3368 0.1675 0.2298; 0.5002 0.4195 0.2184; 0.4990 0.2556 0.4802; 0.3329 0.1632 0.7089; 0.3340 0.5000 0.9592; 0.5010 0.7508 0.9692; 0.3354 0.6638 0.2182; 0.5008 0.9144 0.2293; 0.5021 0.7449 0.4693; 0.3309 0.6681 0.7202; 0.4996 0.9166 0.7091; 0.6644 0.9991 0.9712; 0.8325 0.2492 0.9711; 0.6638 0.1682 0.2190; 0.8300 0.4187 0.2190; 0.6671 0.9995 0.4673; 0.8325 0.2489 0.4673; 0.6667 0.1640 0.7194; 0.8355 0.4163 0.7196; 0.6663 0.5010 0.9586; 0.8332 0.7507 0.9708; 0.8313 0.9161 0.2184; 0.6651 0.5007 0.4796; 0.8333 0.7510 0.4678; 0.6698 0.6694 0.7193; 0.8346 0.9185 0.7201", "Mg": "0.3338 0.9997 0.4673; 0.4992 0.4178 0.7209", "Si": "0.3329 0.5012 0.4789; 0.6666 0.6645 0.2190", "N": "0.9991 0.9994 0.2190; 0.1669 0.2508 0.2191; 0.0012 0.1685 0.4677; 0.1757 0.4244 0.4682; 0.9999 0.0011 0.7194; 0.1668 0.2506 0.7191; 0.0004 0.1673 0.9706; 0.1694 0.4181 0.9692; 0.0003 0.4986 0.2193; 0.1680 0.7482 0.2195; 0.9974 0.6650 0.4664; 0.1597 0.9106 0.4676; 0.0002 0.4997 0.7191; 0.1654 0.7503 0.7191; 0.9995 0.6668 0.9721; 0.1668 0.9163 0.9708; 0.3354 0.9990 0.2177; 0.5015 0.2546 0.2203; 0.3335 0.1749 0.4672; 0.4906 0.4263 0.4708; 0.3329 0.9974 0.7210; 0.5002 0.2436 0.7184; 0.3338 0.1660 0.9715; 0.4982 0.4188 0.9688; 0.3335 0.4998 0.2454; 0.5101 0.7421 0.2196; 0.3341 0.6573 0.4677; 0.5070 0.9088 0.4680; 0.3248 0.5047 0.6925; 0.5023 0.7472 0.7189; 0.3337 0.6649 0.9699; 0.4997 0.9146 0.9706; 0.6657 0.0006 0.2190; 0.8317 0.2514 0.2186; 0.6650 0.1675 0.4688; 0.8318 0.4162 0.4663; 0.6677 0.9976 0.7195; 0.8329 0.2503 0.7198; 0.6658 0.1663 0.9694; 0.8322 0.4170 0.9721; 0.6655 0.5102 0.2193; 0.8223 0.7439 0.2186; 0.6692 0.6647 0.4430; 0.8335 0.9164 0.4653; 0.6749 0.5070 0.7195; 0.8337 0.7512 0.7198; 0.6669 0.6664 0.9952; 0.8335 0.9165 0.9731"}}, "run_times": ["one route's r²SCAN+rVV10 relaxations and elastic bands in our DFT code, with starts and steps from PET-MAD (96 atoms): 895 s on 8 vCPUs (AMD EPYC).", "a search for paths with PET-MAD, and its r²SCAN+rVV10 saddles in our DFT code, 2 runs (96 atoms): 1,799 to 5,683 s each on 16 vCPUs (AMD EPYC).", "r²SCAN+rVV10 single points in our DFT code, with a search for lower electronic states and Bader charges (96 atoms): 356 s on 16 vCPUs (AMD EPYC).", "the phases, bands and saddle relaxed again in r²SCAN, in our DFT code, with steps from PET-MAD (96 atoms): 517 s on 8 vCPUs (AMD EPYC).", "r²SCAN single points in our DFT code, with a search for lower electronic states (96 atoms): 96 s on 16 vCPUs (Intel Xeon).", "the phases, bands and saddle relaxed again in PBEsol, in our DFT code, with steps from PET-MAD (96 atoms): 309 s on 8 vCPUs (AMD EPYC).", "PBEsol single points in our DFT code, with a search for lower electronic states (96 atoms): 127 s on 16 vCPUs (AMD EPYC).", "the phases, bands and saddle relaxed again in LDA, in our DFT code, with steps from PET-MAD (96 atoms): 312 s on 8 vCPUs (AMD EPYC).", "LDA single points in our DFT code, with a search for lower electronic states (96 atoms): 75 s on 16 vCPUs (AMD EPYC).", "HSE06 single points in our DFT code, with a search for lower electronic states (96 atoms): 56 s on one H200.", "r²SCAN+rVV10 single points in our DFT code, with a search for lower electronic states and Berry phases (96 atoms): 151 s on 16 vCPUs (AMD EPYC).", "r²SCAN single points in our DFT code, with a search for lower electronic states and Berry phases (96 atoms): 157 s on 16 vCPUs (Intel Xeon).", "PBEsol single points in our DFT code, with a search for lower electronic states and Berry phases (96 atoms): 91 s on 16 vCPUs (AMD EPYC).", "LDA single points in our DFT code, with a search for lower electronic states and Berry phases (96 atoms): 66 s on 16 vCPUs (AMD EPYC)."]}